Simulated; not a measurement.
{"formula": "C3H5N7O5", "space_group": "P2_1", "property": "refractive index and optical absorption", "method": {"name": "r²SCAN+rVV10 by independent particles, moved to HSE06's gap, without excitons, local fields, phonons or spin–orbit coupling", "program": "dft", "known_error": "In our tests on three crystals of molecules or rare-gas atoms the refractive index was 6 to 9% too high, partly because their relaxed cells are denser than the measured ones."}, "notes": ["Local fields, which are strong in a molecule or a molecular ion, would lower the index most along its bonds, and can halve the birefringence, though they hardly changed a carbonate's.", "The onsets rest on HSE06's gap, which is too narrow in such crystals, and leave out excitons, which lower a real edge and so take back much of that error, or reverse it. In our two tests, that gap lay 0.3 and 0.4 eV above the measured edge of absorption.", "Coordinates of k are in the reciprocal axes of the conventional cell.", "The remaining notes are on the crystal's structure and ground state.", "In a crystal of molecules, the gap in r²SCAN+rVV10 was typically 35 to 45% narrower than by G₀W₀ in our tests."], "structure": {"cell": {"a": 7.427, "b": 4.969, "c": 10.278, "beta": 95.83}, "sites": [["C", "2a", 0.1167, 0, 0.1642], ["C", "2a", 0.2753, 0.2248, 0.0362], ["C", "2a", 0.3448, 0.6037, 0.6884], ["H", "2a", 0.0515, 0.9449, 0.2494], ["H", "2a", 0.2449, 0.3783, 0.2234], ["H", "2a", 0.2418, 0.921, 0.8912], ["H", "2a", 0.3085, 0.7183, 0.489], ["H", "2a", 0.3537, 0.3767, 0.9931], ["O", "2a", 0.1023, 0.039, 0.6885], ["O", "2a", 0.12, 0.0843, 0.4796], ["O", "2a", 0.3114, 0.6369, 0.8011], ["O", "2a", 0.3407, 0.6057, 0.3351], ["O", "2a", 0.4976, 0.1832, 0.8246], ["N", "2a", 0.1183, 0.8527, 0.0589], ["N", "2a", 0.1586, 0.973, 0.5851], ["N", "2a", 0.2138, 0.2297, 0.1537], ["N", "2a", 0.2175, 0.9979, 0.9807], ["N", "2a", 0.2742, 0.7617, 0.582], ["N", "2a", 0.4593, 0.4254, 0.6357], ["N", "2a", 0.4638, 0.7385, 0.2864]], "relaxed_in": "r²SCAN+rVV10", "starting_structure": "a measured one from the Crystallography Open Database"}, "values": {"refractive_index_at_long_wavelengths": 1.74, "electronic_permittivity": 3.03, "refractive_index_at_589_nm": 1.78, "refractive_index_at_589_nm_by_polarisation": {"at 20° from a": 1.65, "along b": 1.79, "at 14° from c": 1.88}, "birefringence_at_long_wavelengths": 0.231, "birefringence_at_589_nm": 0.234, "abbe_number": 26, "onset_of_direct_absorption_at_1_per_μm_eV": 4.67, "onset_above_band_gap_eV": 0.03, "onset_of_direct_absorption_at_10_per_μm_eV": 4.69, "direct_absorption_at_589_nm_per_μm": 0, "efficiency_of_an_ideal_solar_cell_0.5_μm_thick_by_direct_absorption_percent": 0.0}, "ground_state": {"method": "r²SCAN+rVV10", "program": "dft", "energy_above_hull_meV_per_atom": 502, "magnetic_order": "none"}, "notes_on_the_results": {"notes": ["Every transition is moved up by 1.22 eV, which makes the least direct gap 4.67 eV, as in HSE06. The band gap in HSE06 is 4.64 eV, and without phonons nothing is absorbed between the two.", "The transition across r²SCAN+rVV10's least direct gap, at a point near k = (0, 0.43, 0.5), is weak: its Kane energy 2|p|²/m is 0.21 eV, as a mean over polarisations. Several states lie at each end, and the Kane energy is summed over those at one end. The first transition at that point whose mean Kane energy is 1 eV or more lies 0.42 eV higher. But absorption is strong just above that gap, so the transition across the least direct gap doesn't describe the edge.", "The polarisations' onsets lie close together: their spread, from where one reaches 1 per μm to where all do, is 0.04 eV.", "Up to 12 eV, the mean ε₂, smoothed by 0.1 eV, has 7 peaks, of which the lowest in energy and the most prominent are 5.4 at 5.2 eV, 2.3 at 6.2 eV, 2.6 at 7.1 eV and 2.6 at 8.9 eV."]}, "run_times": {"this_property": ["HSE06 single point with band energies (40 atoms, 18 k-points, bands at 11 k-points): 68 s on 16 vCPUs (Intel Xeon).", "r²SCAN+rVV10 single point with independent-particle optics (40 atoms, 48 k-points, 24-point k-mesh for the optics, 176 bands, k·p interpolation between the k-points): 23 s on 16 vCPUs (AMD EPYC).", "r²SCAN+rVV10 single point with independent-particle optics (40 atoms, 48 k-points, 1 k-point for the optics, 56 empty bands): 38 s on 16 vCPUs (Intel Xeon).", "Together these used 34 vCPU-minutes."]}}